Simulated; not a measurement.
{"formula": "Fe2Pt3Cu", "space_group": "P4/mmm", "property": "relaxed structure and formation energy", "method": {"name": "r²SCAN", "program": "our DFT code", "known_error": "On magnetic metals in our tests, it missed measured formation enthalpies by 0.08 eV per atom and volumes by 2% on average. Its competing phases and elements may have used any of our builds. Put on one zero, their energies agreed within 0.13 meV per atom in nine of ten, but about one magnetic run in fifty ended in another state."}, "notes": ["A learned potential took the relaxation's first steps, and DFT finished it. No distortion of lower symmetry was looked for, except any that an order of spins or orbitals brings, so the crystal may be unstable against one.", "The values with spin–orbit coupling rest on a further run, with no atom moved and the spins started along c. All the others leave it out. In our tests on six compounds, our DFT code and VASP differed by 0.01 eV per atom on average in the coupling's effect on the formation energy.", "The hull is built from a list of measured and predicted phases of these elements, in the same method. Most of those were relaxed by a learned potential and then loosely by DFT, which in a few left the potential's cell as it was.", "In our tests the cohesive energies of 22 transition metals missed by 0.4 eV per atom on average, and a compound carries its elements' errors in proportion.", "The states at the Fermi level are averaged over about 0.1 eV.", "A label such as Pt1 counts that element's sites, in the structure's order.", "The formation energy is relative to ferromagnetic bcc Fe, fcc Pt and fcc Cu.", "Our list of phases has no other structure of this formula, so none was compared.", "r²SCAN puts the magnetic metals Cr, Fe and Co too low in energy beside many of their compounds, so one that has been made can seem unstable, most of all where that element is among its competing phases. In our tests, the formation energies of CoSb, Co₂P, Zr₂Co, HfCo₂, FeGe, FeSi and Cr₃Si lay about 0.1 to 0.2 eV per atom above measured ones, but those of Pt's alloys with Cr or Fe (CrPt₃, FePt, FePt₃ and Fe₃Pt) lay about as far below.", "r²SCAN can give a metal moments that are too large, or that the real one lacks, and can choose the wrong order."], "structure": {"cell": {"a": 2.749, "c": 10.928}, "sites": [["Fe", "2g", 0, 0, 0.1696], ["Pt", "1c", 0.5, 0.5, 0], ["Pt", "2h", 0.5, 0.5, 0.3343], ["Cu", "1b", 0, 0, 0.5]], "relaxed_in": "r²SCAN", "before_relaxation": {"source": "a calculated one from the Alexandria database", "space_group": "P4/mmm", "cell": {"a": 2.753, "c": 11.092}, "sites": [["Fe", "2g", 0, 0, 0.1686], ["Pt", "1c", 0.5, 0.5, 0], ["Pt", "2h", 0.5, 0.5, 0.3325], ["Cu", "1b", 0, 0, 0.5]]}}, "values": {"formation_energy_eV_per_atom": -0.302, "energy_above_hull_meV_per_atom": 30, "cohesive_energy_eV_per_atom": 5.35, "band_gap_eV": 0.0, "states_at_fermi_level_per_eV_per_atom": 0.6, "unenhanced_sommerfeld_coefficient_mJ_per_K2_per_mol_of_atoms": 1.41, "density_g_per_cm3": 15.29, "volume_Å3_per_atom": 13.76, "magnetic_order": "ferromagnetic", "kind_of_order_is_decided_in_this_method": true, "net_moment_μB_per_formula_unit": 7.37, "formation_energy_with_spin_orbit_eV_per_atom": -0.287, "band_gap_with_spin_orbit_eV": 0.0, "states_at_fermi_level_with_spin_orbit_per_eV_per_atom": 0.6, "dimensions_of_bonding": 3, "is_polar": false, "nearest_neighbours_Å": {"Fe–Pt": 2.65, "Pt–Cu": 2.66}, "neighbours": {"Fe": "8 Pt (4 at 2.65 and 4 at 2.69 Å) and 4 Fe at 2.75 Å [cuboctahedron]", "Pt1": "8 Fe at 2.69 Å and 4 Pt at 2.75 Å [cuboctahedron]", "Pt2": "4 Fe at 2.65 Å, 4 Cu at 2.66 Å and 4 Pt at 2.75 Å [cuboctahedron]", "Cu": "8 Pt at 2.66 Å and 4 Cu at 2.75 Å [cuboctahedron]"}, "shortest_distances_of_other_pairs_Å": {"Fe–Cu": 3.61}, "lowest_mixture_of_other_formulas": [{"formula": "FePt2Cu", "space_group": "I4/mmm", "share_of_atoms": 0.667, "formation_energy_eV_per_atom": -0.327, "structure_is_from": "OQMD"}, {"formula": "FePt", "space_group": "P4/mmm", "share_of_atoms": 0.333, "formation_energy_eV_per_atom": -0.341, "structure_is_from": "the Materials Project"}], "energy_above_that_mixture_meV_per_atom": 30}, "run_times": {"relaxation_and_ground_state": ["The learned potential PET-OMat, first guess at the structure, which DFT may not use (6 atoms): 9 s on 4 vCPUs (Intel Xeon).", "Our DFT code, r²SCAN single point, 18 runs: from 7 s (6 atoms, 98 k-points, spin-polarised) to 33 s (6 atoms, 1,296 k-points, spin-polarised) on 4 vCPUs (AMD EPYC), summing to 6.1 min.", "Our DFT code, r²SCAN single point, 3 runs (spin-polarised): from 20 s (12 atoms, 648 k-points) to 26 s (24 atoms, 128 k-points, light settings) on 16 vCPUs (AMD EPYC), summing to 70 s.", "Our DFT code, r²SCAN relaxation, 5 runs (spin-polarised): from 8 s (6 atoms, 484 k-points, 5 steps) to 29 s (12 atoms, 648 k-points, 4 steps) on 16 vCPUs (AMD EPYC), summing to 89 s.", "Our DFT code, r²SCAN single point with band energies (6 atoms, 1,296 k-points, bands at 255 k-points, spin-polarised): 16 s on 16 vCPUs (AMD EPYC).", "Our DFT code, r²SCAN single point with density of states (6 atoms, 363 k-points, 2,904-point k-mesh for the density of states, spin-polarised): 11 s on 16 vCPUs (AMD EPYC).", "Our DFT code, r²SCAN+SOC single point with density of states (6 atoms, 363 k-points, 2,904-point k-mesh for the density of states): 25 s on 16 vCPUs (AMD EPYC).", "Together these used 81 vCPU-minutes."]}}